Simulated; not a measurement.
{"formula": "Sr2GaSnN", "space_group": "P2_1/m", "property": "Bader charges", "method": {"name": "r²SCAN+rVV10, with Bader's analysis of the density", "program": "our DFT code", "known_error": "In our tests on over 100 crystals, our DFT code's and VASP's mean charges of an element differed by 0.01 e in the median, and by about 0.3 e at most, in perchlorates, where our DFT code's match a calculation with all the electrons."}, "notes": ["A Bader charge is not an oxidation state: in a salt it's usually smaller, and in an alloy it also counts how the atoms share the space.", "Our own script averages the atoms' charges, and gives any maximum of the density on a bond between two like atoms of a non-metal or metalloid to those atoms.", "Electrons between the atoms, as in an electride, count as an atom's unless the density has a maximum there.", "The values leave out spin–orbit coupling."], "caution": "The crystal's structure or ground state is in some doubt; see the notes after the results.", "structure": {"cell": {"a": 7.07, "b": 4.231, "c": 8.929, "beta": 108.89}, "sites": [["Sr", "2e", 0.1923, 0.25, 0.3707], ["Sr", "2e", 0.1966, 0.25, 0.9676], ["Ga", "2e", 0.5484, 0.25, 0.7615], ["Sn", "2e", 0.6799, 0.25, 0.2998], ["N", "2e", 0.8281, 0.25, 0.8333]], "relaxed_in": "r²SCAN+rVV10", "starting_structure": "a calculated one, made by putting other elements into a structure from the Materials Project or the Crystallography Open Database and relaxing it with the learned potential PET-OMat"}, "values": {"mean_charges_e": {"Sr": 1.42, "Ga": 0.15, "Sn": -1.21, "N": -1.79}, "mean_basin_volumes_Å3": {"Sr": 20.2, "Ga": 21.1, "Sn": 44.6, "N": 20.4}}, "ground_state": {"method": "r²SCAN+rVV10", "program": "our DFT code", "energy_above_hull_meV_per_atom": 0, "magnetic_order": "none"}, "notes_on_the_results": {"notes": ["The remaining notes are on the crystal's structure and ground state.", "The ground state's bands, in r²SCAN+rVV10, touch or overlap only slightly, and that functional can close a real gap."]}, "run_times": {"this_property": ["Our DFT code, r²SCAN+rVV10 single point with Bader charges (10 atoms, 360 k-points): 17 s on 16 vCPUs (AMD EPYC)."]}}